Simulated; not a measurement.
{"defect": "a dangling bond on Si, backed by three Si (a centre of the Pb family)", "passivant": "O", "place": "0.9 Å into the Si from interface 1, Si(001) under SiO₂", "stack": "SiO₂ on Si(001) (model 3)", "series": ["one dangling bond's passivants (at H106, a dangling bond on Si, backed by three Si (a centre of the Pb family)) in a stack of SiO₂ on Si(001) (model 3), by the passivant", "O, at the dangling bond that H106 leaves in a stack of SiO₂ on Si(001) (model 3), and in stacks of the same bonding, by the channel's share of Ge"], "model": "The clean cell has 208 atoms and is 10.9 × 10.9 Å in the plane. It repeats 18 Å of Si and 12 Å of amorphous SiO₂, with no vacuum. In the plane the Si has r²SCAN's lattice constant (a = 5.444 Å). The film is one small, fully bonded network of about 2.2 g/cm³, which stands in for the glass. The channel's atoms with one, two and three bonds to O number 2, 5 and 2 at interface 1, and 2, 5 and 0 at interface 2. The cell is one of 48 networks that were annealed by switching bonds under a model of springs, with six H atoms on chosen sorts of site. The learned potential PET-MAD relaxed the lowest, and r²SCAN chose among eight for a low energy, a clean gap, a small field in the channel and a usual density. The cell was aged until 47 anneals and pushes with PET-MAD proposed nothing that r²SCAN put 0.01 eV lower. r²SCAN then relaxed its atoms and its period. A real interface has many local structures, and this is only one. The disorder of so small a cell leaves a built-in field of about 0.5 V/nm in the film, in HSE06, which shifts its levels with depth.", "method": "Plane-wave PAW DFT in our DFT code, with waves that fade out about a cutoff of 510 eV and end at 561, the one k-point (¼, ¼, ¼) and 0.01 eV of Gaussian smearing. The meta-GGA r²SCAN and the screened hybrid HSE06 each relaxed all the atoms, at a fixed lattice. The learned potential PET-MAD, which knows no charge, relaxed 10 starts of the bare defect and 94 with the passivant, and proposed their forms. Rough neutral single points, and then the relaxed states' orbitals, suggested which charges could be stable with the Fermi level between about -1.6 and 2.7 eV on HSE06's scale below. No charge past ±4 was tried, nor past ±2 in a cell that differs from the clean one only by an O atom or an added H. r²SCAN relaxed the likeliest forms, and any that were built by rule, with the charge +1, 0 or −1 when bare and +1, 0 or −1 with the passivant. In each charge that the passivated one held, it also relaxed any new form among the lowest two that another learned potential found from those forms and 32 or more distortions. For the passivated defect that search had two rounds, whose starts and forms are counted together, repeats included. The second had more and other distortions, and handed up to twice as many forms to r²SCAN. HSE06 relaxed the lowest of them, and further starts. Each charge's lowest state was then solved again with a free spin and a search for lower electronic states. A charge counts only if it stays at the defect, and its periodic images are removed by this study's own solution of Komsa and Pasquarello's model for layered dielectrics. The single points are only of the charges that HSE06 holds. So small a cell can't show a shallow level. A layer's band edges are calculated apart, in the same functional on a k-mesh, and lined up by the potential at its inner atoms. They are the bulk material's, and lack a thin layer's confinement, though a monolayer's are those of the lone sheet. A crystal's have r²SCAN's shift from spin–orbit coupling, which nothing else has, and a glass's lie in the tails of its bands. No energy has vibrations or temperature.", "known_errors": "Against 10 measured activation energies of H₂'s reaction with dangling bonds and of the H's loss, with zero-point terms, HSE06 was 0.35 eV off on average (16% of their size). That missed our marks, but beat predicting no change between like cases. The others' mean misses were: HISS 0.36 eV (17%), r²SCAN 0.39 eV (18%). At the Si and Ge of a channel, its barriers counted from H₂ in the gas were on average 0.33 eV too low (21%), and its energies to free an H atom 0.48 eV too high (18%). Some of the measured barriers count from H₂ dissolved in the oxide, which could move that first error by 0.1 eV (6%) either way. Those are all in Si, SiGe, SiC or SiO₂, and no other material's, passivant's or step's energy was checked. r²SCAN's anharmonic X–H stretches were on average 2.6% from 12 measured ones, some of them on free surfaces. That failed our check, as it did no better between like cases than predicting no change. Against 10 measured levels of dangling bonds at Si and SiC under SiO₂, HSE06 was 0.58 eV off on average (28% of the gap). That failed our check, as it did no better between like cases than predicting no change. On Si its +1/0 levels were on average 0.31 eV too low (28%), and its 0/−1 levels 0.13 eV too high (12%). On SiC those of a C adatom over a second-layer C, which may not be the measured centre, were 2.01 eV too high (62%). Against 46 measured levels of main-group defects in bulk crystals, placed in the middle of such stacks' channels, HSE06 gave a value for 43, and was 0.13 eV off on average (7% of the gap). That missed our marks, but beat predicting no change between like cases. Against 24 measured levels of transition metals placed likewise, HSE06 was 0.18 eV off on average (13% of the gap). That passed our check. Against 9 measured levels in insulators, which are less surely assigned, HSE06 gave a value for 7, and was 0.54 eV off on average (8% of the insulator's calculated gap), mostly too low. That missed our marks, but beat predicting no change between like cases. Against 36 measured valence offsets at insulators, HSE06 was 0.73 eV off on average (36% of their size), mostly too low. That missed our marks, but beat predicting no change between like cases. HSE06's isotropic hyperfine couplings were a median of 22% from 9 measured ones. That missed our marks, but beat predicting no change between like cases. This stack's HSE06 barrier for holes from Si into amorphous SiO₂, as a mean over its interfaces, is 0.69 eV (15%) under the median of 4 laboratories' measurements. This stack's HSE06 barrier for electrons from the valence edge of Si into amorphous SiO₂, as a mean over its interfaces, is 0.55 eV (13%) under the median of 2 laboratories' measurements. A 4×4 k-mesh moved r²SCAN's formation energies of seven defects by up to 0.03 eV (about 1%) in a stack on Si that is 12 Å wide, and a Si vacancy's by 0.18 eV (about 5%) in one of 11 Å. The search for forms had one round unless the method says two, and it can miss a lower one, above all in a glass. After one round, a harder search put some charge over 0.1 eV lower in r²SCAN in 18 of 70 random defects, by 0.55 eV on average (19% of those formation energies) and up to 1.3. After two, a third round did so in 8 of 50 others, by 0.47 eV on average (23% of those formation energies) and up to 1.0. A state with fewer than two unpaired electrons had our DFT code's light search for lower electronic states, and its standard one lowered none of 180 such states. In 139 defects, VASP's r²SCAN levels on the same structures differed by 0.02 eV on average (0.8% of the first layer's HSE06 gap). In 73 cases drawn at random, a wider search from another seed found a passivated form over 0.1 eV lower in r²SCAN for 21, by up to 3.44 eV (74% of its binding energy). In 69 cases, VASP's r²SCAN binding energy on the same structures differed by 0.03 eV on average (0.5%).", "notes": ["The stack was built round an H atom at this site, so a larger passivant may have less room than one that was there as the insulator grew.", "In each charge the search preferred forms in which the passivant stays as a cap on that atom. One with other bonds can be lower.", "In HSE06 the passivant isn't only a cap, as it also bonds to other atoms: in charge +1, 0 and −1, Si97. Such a charge's energies aren't those of one bond.", "At a level outside the gap of Si, one of the two charges would in time give its carrier to those bands. It stays at the defect here, since this thin cell's gap is wider or its own atoms hold it.", "With the passivant: In HSE06 these atoms have left their sites in the clean stack, by up to 1.6 Å: in charge +1, O107 and O108; in charge 0 and −1, O107. The energies and levels of such a charge include that rearrangement.", "With the passivant: In HSE06's charge 0 and −1 the defect's rebonding has left Si102 short of a bond, about 6 Å away and 1.0 Å into the Si from interface 1, Si(001) under SiO₂. In charge 0 an unpaired electron is centred there. A carrier on such an atom counts as staying at the defect, but the place given and the model of the images don't follow it there. "], "conventions": "Edges, levels and orbitals count from each functional's own valence edge of Si, where that layer comes nearest to the bare defect. A built-in field makes that edge vary with depth, which moves any energy that changes the charge. A binding energy is what it takes to remove the passivant, and a reaction energy is negative where passivation gives energy off. An energy at an edge or at mid-gap has the Fermi level there in Si, and each defect in its lowest held charge. Atoms keep their numbers in the clean stack, added ones follow those, and z runs across the layers. Each near atom is at its periodic image nearest the defect, so a bond may cross the cell's edge. An IAO charge is an atom's charge in our DFT code's intrinsic atomic orbitals.", "band_edges_eV": {"HSE06": {"Si": {"valence": 0.0, "conduction": 1.13}, "amorphous SiO₂": {"valence": -3.42, "conduction": 4.05}}, "HISS": {"Si": {"valence": 0.0, "conduction": 1.41}, "amorphous SiO₂": {"valence": -3.92, "conduction": 4.62}}, "TASK": {"Si": {"valence": 0.0, "conduction": 1.0}, "amorphous SiO₂": {"valence": -3.24, "conduction": 5.26}}, "r²SCAN": {"Si": {"valence": 0.0, "conduction": 0.76}, "amorphous SiO₂": {"valence": -2.85, "conduction": 3.52}}, "G₀W₀ from HSE06, in the bulk crystal, on HSE06's scale, with no like correction to the defect's levels": {"known_error": "G₀W₀'s edges aren't shown to be better than the hybrids'. It has no vertex terms or vibrations, its gap of Si is 1.41 eV, or 26% over the 1.12 measured at room temperature, and a start from r²SCAN made seven crystals' gaps 6 to 15% narrower.", "Si": {"valence": -0.55, "conduction": 0.86}}}, "binding_energy_eV": {"against a free O atom": {"with both in charge +1": {"HSE06": 7.71, "HISS": 7.82, "r²SCAN": 7.86}, "with both in charge 0": {"HSE06": 7.38, "HISS": 7.51, "r²SCAN": 7.7}, "with both in charge −1": {"HSE06": 7.09, "HISS": 7.2, "r²SCAN": 7.37}, "at the valence edge": {"HSE06": 7.7, "HISS": 7.82, "r²SCAN": 7.71}, "at mid-gap": {"HSE06": 7.38, "HISS": 7.51, "r²SCAN": 7.7}, "at the conduction edge": {"HSE06": 7.1, "HISS": 7.3, "r²SCAN": 7.54}}}, "reaction_energy_at_mid-gap_eV": {"exchanging atoms with O₂ molecules": {"HSE06": -4.67, "HISS": -4.98, "r²SCAN": -4.88}, "from H₂O, giving off H₂": {"HSE06": -2.05, "HISS": -2.22, "r²SCAN": -2.39}}, "effect on the gap of Si": {"bare, it has a deep level in the gap; with the passivant, it has a deep level in the gap": ["HSE06", "HISS", "TASK", "r²SCAN"]}, "lowest_held_charges_as_the_Fermi_level_rises_through_that_gap": {"bare": {"HSE06": ["0", "−1"], "HISS": ["+1", "0", "−1"], "TASK": ["0", "−1"], "r²SCAN": ["0", "−1"]}, "passivated": {"HSE06": ["+1", "0"], "HISS": ["+1", "0"], "TASK": ["0", "−1"], "r²SCAN": ["+1", "0"]}}, "charge_transition_levels_eV": {"bare": {"+1/0": {"HSE06": -0.01, "HISS": 0.08, "TASK": -0.31, "r²SCAN": -0.15}, "0/−1": {"HSE06": 0.85, "HISS": 1.19, "TASK": 0.57, "r²SCAN": 0.59}}, "passivated": {"+1/0": {"HSE06": 0.31, "HISS": 0.38, "TASK": -0.08, "r²SCAN": 0.01}, "0/−1": {"HSE06": 1.14, "HISS": 1.51, "TASK": 0.99, "r²SCAN": 0.92}}}, "agreement_of_the_functionals": {"spread_of_the_binding_energy_at_mid-gap": "0.32 eV, or 4% of HSE06's binding energy", "all_give_the_reaction_with_the_elements_one_sign": true}, "bare_at_mid-gap_in_HSE06": [{"charge": "0", "net_spin_moment_mu_B": 1, "atoms": [{"atom": "Si100", "bonds_angstrom": {"Si105": 2.3, "Si92": 2.311, "Si93": 2.343}, "bond_angles_degrees": [102.0, 113.5, 113.9], "iao_charge": -0.08, "iao_charge_in_the_clean_stack": 0.04}], "largest_move_of_a_host_atom_angstrom": {"within 5 Å": 0.04, "beyond": 0.02}, "hirshfeld_spins": {"Si100": 0.57}, "hyperfine_couplings_MHz": [{"atom": "Si100", "isotope": "Si-29", "isotropic": -283.9, "principal_values": [-422.6, -215.1, -214.2]}, {"atom": "Si103", "isotope": "Si-29", "isotropic": -29.8, "principal_values": [-42.0, -24.3, -23.2]}, {"atom": "Si84", "isotope": "Si-29", "isotropic": -27.3, "principal_values": [-38.1, -22.2, -21.5]}, {"atom": "Si105", "isotope": "Si-29", "isotropic": 20.3, "principal_values": [10.5, 24.2, 26.2]}], "localised_orbitals": [{"eV": 1.25, "spin": "down", "filling": 0.0, "share_on_the_near_atoms": 0.77, "largest_shares": {"Si100": 0.42}}], "included_correction_for_periodic_images_eV": 0.0}], "passivated_in_HSE06": [{"charge": "+1", "net_spin_moment_mu_B": 0, "atoms": [{"atom": "O209", "bonds_angstrom": {"Si97": 1.631, "Si100": 1.7}, "bond_angles_degrees": [147.6], "iao_charge": -0.87}, {"atom": "Si100", "bonds_angstrom": {"O209": 1.7, "Si92": 2.346, "Si105": 2.367, "Si93": 2.371}, "bond_angles_degrees": [99.8, 104.6, 107.6, 109.2, 110.7, 124.0], "iao_charge": 0.5, "iao_charge_in_the_clean_stack": 0.04}, {"atom": "Si89", "bonds_angstrom": {"Si97": 2.282, "Si83": 2.325, "Si104": 2.34, "Si86": 2.357}, "bond_angles_degrees": [96.2, 106.4, 108.1, 108.4, 113.1, 124.3], "iao_charge": -0.23, "iao_charge_in_the_clean_stack": 0.47}, {"atom": "O107", "bonds_angstrom": {"Si97": 1.76, "Si90": 1.792, "Si102": 1.902}, "bond_angles_degrees": [115.1, 119.6, 124.6], "iao_charge": -0.81, "iao_charge_in_the_clean_stack": -0.92}, {"atom": "Si90", "bonds_angstrom": {"O108": 1.618, "O107": 1.792, "Si81": 2.305, "Si82": 2.385}, "bond_angles_degrees": [96.6, 97.9, 99.7, 111.3, 123.9, 129.5], "iao_charge": 0.93, "iao_charge_in_the_clean_stack": 0.47}, {"atom": "Si98", "bonds_angstrom": {"O203": 1.613, "O108": 1.623, "O208": 1.628, "Si95": 2.289}, "bond_angles_degrees": [105.3, 105.6, 107.5, 112.3, 112.5, 113.4], "iao_charge": 1.47, "iao_charge_in_the_clean_stack": 1.06}, {"atom": "Si97", "bonds_angstrom": {"O197": 1.603, "O209": 1.631, "O107": 1.76, "Si89": 2.282}, "bond_angles_degrees": [97.9, 101.1, 113.3, 113.3, 114.4, 114.8], "iao_charge": 1.42, "iao_charge_in_the_clean_stack": 1.45}, {"atom": "Si102", "bonds_angstrom": {"H109": 1.474, "O107": 1.902, "Si91": 2.332, "Si94": 2.413}, "bond_angles_degrees": [97.5, 103.2, 107.0, 115.7, 116.3, 116.5], "iao_charge": 0.55, "iao_charge_in_the_clean_stack": 0.0}], "new_bonds_angstrom": {"Si89–Si97": 2.28, "Si90–O107": 1.79, "Si97–O209": 1.63, "Si98–O108": 1.62, "Si100–O209": 1.7, "Si102–O107": 1.9}, "broken_bonds_angstrom": {"Si89–O107": 3.07, "Si90–Si98": 3.02, "Si97–Si102": 3.17, "Si97–O108": 3.53}, "largest_move_of_a_host_atom_angstrom": {"within 5 Å": 1.57, "beyond": 0.26}, "included_correction_for_periodic_images_eV": 0.05}, {"charge": "0", "net_spin_moment_mu_B": 1, "atoms": [{"atom": "O209", "bonds_angstrom": {"Si97": 1.64, "Si100": 1.665}, "bond_angles_degrees": [144.7], "iao_charge": -0.89}, {"atom": "Si100", "bonds_angstrom": {"O209": 1.665, "Si92": 2.327, "Si105": 2.341, "Si93": 2.388}, "bond_angles_degrees": [99.0, 108.3, 109.8, 109.9, 112.4, 117.1], "iao_charge": 0.52, "iao_charge_in_the_clean_stack": 0.04}, {"atom": "Si102", "bonds_angstrom": {"H109": 1.481, "Si91": 2.298, "Si94": 2.306}, "bond_angles_degrees": [113.5, 114.8, 116.6], "iao_charge": 0.11, "iao_charge_in_the_clean_stack": 0.0}, {"atom": "Si89", "bonds_angstrom": {"Si97": 2.296, "Si104": 2.328, "Si83": 2.336, "Si86": 2.362}, "bond_angles_degrees": [98.2, 104.1, 107.2, 108.1, 118.6, 121.1], "iao_charge": -0.24, "iao_charge_in_the_clean_stack": 0.47}, {"atom": "O107", "bonds_angstrom": {"Si97": 1.615, "Si90": 1.63}, "bond_angles_degrees": [135.3], "iao_charge": -0.9, "iao_charge_in_the_clean_stack": -0.92}, {"atom": "Si90", "bonds_angstrom": {"O108": 1.62, "O107": 1.63, "Si82": 2.335, "Si81": 2.342}, "bond_angles_degrees": [96.7, 101.0, 106.3, 111.6, 117.9, 123.4], "iao_charge": 1.04, "iao_charge_in_the_clean_stack": 0.47}, {"atom": "Si98", "bonds_angstrom": {"O108": 1.61, "O203": 1.62, "O208": 1.632, "Si95": 2.269}, "bond_angles_degrees": [102.4, 105.4, 108.3, 111.6, 111.8, 116.4], "iao_charge": 1.47, "iao_charge_in_the_clean_stack": 1.06}, {"atom": "Si97", "bonds_angstrom": {"O107": 1.615, "O197": 1.618, "O209": 1.64, "Si89": 2.296}, "bond_angles_degrees": [104.8, 107.6, 107.8, 109.9, 112.2, 114.1], "iao_charge": 1.48, "iao_charge_in_the_clean_stack": 1.45}], "new_bonds_angstrom": {"Si89–Si97": 2.3, "Si90–O107": 1.63, "Si97–O209": 1.64, "Si98–O108": 1.61, "Si100–O209": 1.66}, "broken_bonds_angstrom": {"Si89–O107": 3.13, "Si90–Si98": 3.01, "Si97–Si102": 4.29, "Si97–O108": 3.83}, "largest_move_of_a_host_atom_angstrom": {"within 5 Å": 2.04, "beyond": 0.62}, "hirshfeld_spins": {"Si102": 0.55}, "hyperfine_couplings_MHz": [{"atom": "Si102", "isotope": "Si-29", "isotropic": -296.8, "principal_values": [-442.7, -224.3, -223.3]}, {"atom": "Si86", "isotope": "Si-29", "isotropic": -38.2, "principal_values": [-47.2, -34.3, -33.2]}, {"atom": "Si81", "isotope": "Si-29", "isotropic": -35.2, "principal_values": [-45.4, -30.7, -29.6]}, {"atom": "O152", "isotope": "O-17", "isotropic": -26.1, "principal_values": [-34.6, -21.9, -21.8]}], "included_correction_for_periodic_images_eV": 0.0, "near_atoms_angstrom": {"Si100": [0.58, -0.49, -0.33], "O209": [-0.58, 0.49, 0.33], "Si97": [-1.9, 1.41, 0.0], "Si92": [-0.46, -2.04, -1.72], "Si93": [2.22, 0.73, -1.56], "Si105": [2.0, -1.6, 1.16], "O107": [-1.45, 2.86, -0.54], "O174": [2.65, -0.34, 2.01], "O197": [-2.83, 1.64, 1.3], "Si83": [-1.88, -0.74, -3.05], "Si89": [-3.24, 0.56, -1.66], "Si82": [0.88, 1.99, -3.02], "O200": [1.42, -2.63, 2.31], "O190": [-2.24, -2.9, 0.92], "Si90": [-0.46, 3.4, -1.73], "Si99": [-1.52, -3.62, -0.35], "O108": [0.73, 4.05, -0.86], "O192": [-2.46, 0.56, 3.63], "Si84": [1.02, -3.29, -3.02], "Si138": [-3.12, 1.84, 2.88], "O208": [-0.36, -4.64, 0.23], "Si104": [-4.86, -0.42, -0.32], "Si95": [2.46, -4.41, -1.53], "O203": [1.83, 5.05, 1.24], "Si98": [1.02, -5.44, -0.11], "H109": [-3.88, 4.19, 0.77], "Si86": [-4.45, 2.06, -3.02], "Si91": [-3.1, -4.75, -1.66], "Si81": [-1.76, 4.82, -3.06], "Si94": [5.06, 3.42, -1.71], "Si102": [-4.5, 4.8, -0.42]}}, {"charge": "−1", "net_spin_moment_mu_B": 0, "atoms": [{"atom": "O209", "bonds_angstrom": {"Si97": 1.641, "Si100": 1.67}, "bond_angles_degrees": [144.1], "iao_charge": -0.89}, {"atom": "Si100", "bonds_angstrom": {"O209": 1.67, "Si92": 2.332, "Si105": 2.346, "Si93": 2.399}, "bond_angles_degrees": [98.4, 108.0, 109.5, 110.5, 112.6, 117.6], "iao_charge": 0.51, "iao_charge_in_the_clean_stack": 0.04}, {"atom": "Si89", "bonds_angstrom": {"Si97": 2.297, "Si104": 2.331, "Si83": 2.336, "Si86": 2.358}, "bond_angles_degrees": [98.1, 103.6, 107.1, 109.1, 118.0, 121.2], "iao_charge": -0.24, "iao_charge_in_the_clean_stack": 0.47}, {"atom": "O107", "bonds_angstrom": {"Si97": 1.612, "Si90": 1.629}, "bond_angles_degrees": [135.9], "iao_charge": -0.9, "iao_charge_in_the_clean_stack": -0.92}, {"atom": "Si90", "bonds_angstrom": {"O108": 1.62, "O107": 1.629, "Si82": 2.335, "Si81": 2.338}, "bond_angles_degrees": [96.3, 100.9, 106.6, 112.3, 117.5, 123.1], "iao_charge": 1.04, "iao_charge_in_the_clean_stack": 0.47}, {"atom": "Si98", "bonds_angstrom": {"O108": 1.612, "O203": 1.623, "O208": 1.632, "Si95": 2.272}, "bond_angles_degrees": [102.0, 105.3, 108.3, 111.5, 111.8, 117.0], "iao_charge": 1.46, "iao_charge_in_the_clean_stack": 1.06}, {"atom": "Si97", "bonds_angstrom": {"O107": 1.612, "O197": 1.622, "O209": 1.641, "Si89": 2.297}, "bond_angles_degrees": [105.2, 107.7, 107.8, 109.7, 111.8, 114.1], "iao_charge": 1.48, "iao_charge_in_the_clean_stack": 1.45}, {"atom": "Si102", "bonds_angstrom": {"H109": 1.502, "Si91": 2.312, "Si94": 2.326}, "bond_angles_degrees": [103.1, 104.1, 105.1], "iao_charge": -0.2, "iao_charge_in_the_clean_stack": 0.0}], "new_bonds_angstrom": {"Si89–Si97": 2.3, "Si90–O107": 1.63, "Si97–O209": 1.64, "Si98–O108": 1.61, "Si100–O209": 1.67}, "broken_bonds_angstrom": {"Si89–O107": 3.13, "Si90–Si98": 3.01, "Si97–Si102": 4.76, "Si97–O108": 3.84}, "largest_move_of_a_host_atom_angstrom": {"within 5 Å": 2.06, "beyond": 1.1}, "included_correction_for_periodic_images_eV": 0.05}], "higher_forms_with_the_passivant": {"charge +1": {"HSE06": [{"eV_higher": 0.09, "net_spin_moment_mu_B": 0, "new_bonds_angstrom": {"Si89–Si97": 2.29, "Si90–O107": 1.64, "Si97–O209": 1.64, "Si98–O108": 1.61, "Si100–O209": 1.67}, "broken_bonds_angstrom": {"Si89–O107": 3.07, "Si90–Si98": 3.01, "Si97–Si102": 3.91, "Si97–O108": 3.74}}], "r²SCAN": [{"eV_higher": 0.56, "net_spin_moment_mu_B": 0, "new_bonds_angstrom": {"Si97–O209": 1.62, "Si100–O209": 1.66}, "broken_bonds_angstrom": {"Si97–Si102": 4.07}}, {"eV_higher": 0.93, "net_spin_moment_mu_B": 0, "new_bonds_angstrom": {"Si97–O209": 1.61, "Si100–O209": 1.69, "Si102–O107": 2.01}, "broken_bonds_angstrom": {"Si97–Si102": 3.17}}, {"eV_higher": 1.01, "net_spin_moment_mu_B": 0, "new_bonds_angstrom": {"Si86–O107": 1.64, "Si89–Si97": 2.29, "Si97–O209": 1.63, "Si100–O209": 1.67}, "broken_bonds_angstrom": {"Si86–Si89": 3.11, "Si97–Si102": 4.26, "Si97–O107": 2.98}}, {"eV_higher": 1.4, "net_spin_moment_mu_B": 0, "new_bonds_angstrom": {"Si97–O209": 1.63, "Si100–O209": 1.72, "Si102–O108": 2.02}, "broken_bonds_angstrom": {"Si97–Si102": 3.25}}]}, "charge 0": {"r²SCAN": [{"eV_higher": 0.55, "net_spin_moment_mu_B": 1, "new_bonds_angstrom": {"Si97–O209": 1.62, "Si100–O209": 1.67}, "broken_bonds_angstrom": {"Si97–Si102": 4.33}}, {"eV_higher": 0.93, "net_spin_moment_mu_B": 1, "new_bonds_angstrom": {"Si89–Si97": 2.29, "Si97–O209": 1.67, "Si98–O108": 1.62, "Si100–O209": 1.69, "Si102–O107": 1.69}, "broken_bonds_angstrom": {"Si89–O107": 3.19, "Si90–Si98": 3.04, "Si97–Si102": 3.12, "Si97–O108": 3.33}}, {"eV_higher": 2.11, "net_spin_moment_mu_B": 1, "new_bonds_angstrom": {"Si89–Si97": 2.32, "Si90–O107": 1.63, "Si98–O108": 1.62, "Si100–O209": 1.57}, "broken_bonds_angstrom": {"Si89–O107": 3.32, "Si90–Si98": 2.99, "Si97–O108": 4.08}}, {"eV_higher": 2.68, "net_spin_moment_mu_B": 1, "new_bonds_angstrom": {"Si100–O209": 1.57}}]}, "charge −1": {"r²SCAN": [{"eV_higher": 0.21, "net_spin_moment_mu_B": 0, "new_bonds_angstrom": {"Si89–Si97": 2.3, "Si90–O107": 1.63, "Si97–O209": 1.65, "Si98–O108": 1.61, "Si100–O209": 1.66}, "broken_bonds_angstrom": {"Si89–O107": 3.28, "Si90–Si98": 3.02, "Si97–Si102": 3.52, "Si97–O108": 4.03}}, {"eV_higher": 0.56, "net_spin_moment_mu_B": 0, "new_bonds_angstrom": {"Si97–O209": 1.62, "Si100–O209": 1.67}, "broken_bonds_angstrom": {"Si97–Si102": 4.78}}, {"eV_higher": 0.74, "net_spin_moment_mu_B": 0, "new_bonds_angstrom": {"Si89–Si97": 2.3, "Si90–Si97": 2.41, "Si97–O209": 1.77, "Si98–O108": 1.6, "Si100–O209": 1.63, "Si102–O107": 1.62}, "broken_bonds_angstrom": {"Si89–O107": 3.2, "Si90–Si98": 3.08, "Si97–Si102": 3.28, "Si97–O108": 3.13}}, {"eV_higher": 1.12, "net_spin_moment_mu_B": 0, "new_bonds_angstrom": {"Si89–Si97": 2.3, "Si90–O107": 1.63, "Si98–O108": 1.62, "Si100–O209": 1.57}, "broken_bonds_angstrom": {"Si89–O107": 3.32, "Si90–Si98": 2.99, "Si97–O108": 4.08}}, {"eV_higher": 1.72, "net_spin_moment_mu_B": 0, "new_bonds_angstrom": {"Si100–O209": 1.56}}]}}, "run_times": ["r²SCAN relaxation in our DFT code, 26 runs (207 to 208 atoms): 37 to 358 s each on 16 vCPUs (AMD EPYC, Intel Xeon, Intel Xeon 6975P-C).", "search of the defect's forms with the learned potential PET-MAD, 3 runs (207 to 208 atoms): 245 to 614 s each on 16 vCPUs (AMD EPYC, Intel Xeon).", "r²SCAN single point with a search for lower states in our DFT code, 9 runs (207 to 208 atoms): 67 to 292 s each on 16 vCPUs (AMD EPYC, Intel Xeon, Intel Xeon 6975P-C).", "r²SCAN rough single points on the proposed forms in our DFT code, 6 runs (207 to 208 atoms): 13 to 187 s each on 16 vCPUs (AMD EPYC, Intel Xeon).", "HSE06 relaxation in our DFT code (208 atoms): 17 s on one H200.", "HSE06 single point with a search for lower states in our DFT code, 4 runs (207 to 208 atoms): 24 to 36 s each on one H200.", "HSE06 relaxation in our DFT code, 7 runs (207 to 208 atoms): 138 to 1,518 s each on 16 vCPUs (AMD EPYC, Intel Xeon).", "HISS single point with a search for lower states in our DFT code, 4 runs (207 to 208 atoms): 42 to 53 s each on one H200.", "TASK single point with a search for lower states in our DFT code, 7 runs (207 to 208 atoms): 72 to 226 s each on 16 vCPUs (AMD EPYC, Intel Xeon).", "relaxations with a learned potential, and not DFT, 6 runs (208 atoms): 4 to 10 s each on one shared H100.", "HSE06 single point with a search for lower states in our DFT code, 3 runs (208 atoms): 885 to 1,043 s each on 16 vCPUs (AMD EPYC).", "HISS single point with a search for lower states in our DFT code, 2 runs (208 atoms): 41 s each on one H100.", "HISS single point with a search for lower states in our DFT code (208 atoms): 703 s on 16 vCPUs (AMD EPYC)."]}